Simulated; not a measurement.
{"formula": "Ba6Mg11F34", "space_group": "P-1", "property": "band gap under pressure", "method": {"name": "r²SCAN, from cells of slightly less and more volume with the shape and atoms relaxed, at 0 K", "program": "dft", "known_error": "In our tests of r²SCAN on nine mostly stiff crystals without moments, the gap's dE/d ln V was on average 1.0 eV from the measured one and its dE/dP 7 meV per GPa, though a soft crystal's error per GPa can be many times that."}, "notes": ["The remaining notes are on the crystal's structure and ground state.", "The gap of a halide in r²SCAN is typically 25 to 35% too narrow, by our tests."], "structure": {"cell": {"a": 7.495, "b": 9.895, "c": 10.016, "alpha": 81.48, "beta": 72.27, "gamma": 71.82}, "sites": [["Ba", "2i", 0.212, 0.6358, 0.8444], ["Ba", "2i", 0.3257, 0.3454, 0.5314], ["Ba", "2i", 0.3615, 0.0959, 0.2305], ["Mg", "1a", 0, 0, 0], ["Mg", "2i", 0.1071, 0.7504, 0.5103], ["Mg", "2i", 0.1836, 0.4877, 0.2076], ["Mg", "2i", 0.1905, 0.0043, 0.6848], ["Mg", "2i", 0.2696, 0.2549, 0.8918], ["Mg", "2i", 0.3036, 0.7525, 0.1997], ["F", "2i", 0.0512, 0.371, 0.3601], ["F", "2i", 0.0554, 0.8641, 0.6704], ["F", "2i", 0.0603, 0.8926, 0.174], ["F", "2i", 0.0729, 0.4016, 0.8172], ["F", "2i", 0.1164, 0.1445, 0.0257], ["F", "2i", 0.1424, 0.1367, 0.5258], ["F", "2i", 0.156, 0.6266, 0.3492], ["F", "2i", 0.1999, 0.3719, 0.0569], ["F", "2i", 0.2401, 0.8968, 0.8666], ["F", "2i", 0.2648, 0.8539, 0.3647], ["F", "2i", 0.3072, 0.62, 0.0754], ["F", "2i", 0.3209, 0.1349, 0.7346], ["F", "2i", 0.3283, 0.6127, 0.5662], ["F", "2i", 0.42, 0.3602, 0.245], ["F", "2i", 0.4429, 0.3681, 0.7693], ["F", "2i", 0.4443, 0.882, 0.5967], ["F", "2i", 0.4785, 0.8619, 0.0719]], "relaxed_in": "r²SCAN", "starting_structure": "a measured one from the Crystallography Open Database"}, "values": {"gap_slope_with_pressure_meV_per_GPa": 60.4, "gap_slope_with_log_volume_eV": -4.03, "least_direct_gap_slope_with_log_volume_eV": -3.96, "hydrostatic_bulk_modulus_GPa": 66.7}, "ground_state": {"method": "r²SCAN", "program": "dft", "energy_above_hull_meV_per_atom": 2, "band_gap_eV": 7.74, "magnetic_order": "none"}, "notes_on_the_results": {"notes": ["With 2% less and more volume (steps of 0.02 in ln V), and the shape and atoms relaxed, the pressure changes by +1.39 and −1.28 GPa, which is a bulk modulus of 66.7 GPa. Each 1% of volume changes a by 0.31%, b by 0.28% and c by 0.33%, and the angles too.", "The r²SCAN gap changes by +82 meV when squeezed and by −79 meV when stretched, so dE/d ln V is −4.03 eV and dE/dP is 60.4 meV per GPa.", "The least direct gap changes by +81 meV when squeezed and by −78 meV when stretched, so its dE/d ln V is −3.96 eV and its dE/dP is 59.4 meV per GPa."]}, "run_times": {"this_property": ["r²SCAN relaxation in a fixed cell, 9 runs (51 atoms, 75 k-points): from 64 s (3 steps) to 1.8 min (4 steps) on 16 vCPUs (AMD EPYC), summing to 13 min.", "r²SCAN single point with band energies, 3 runs (51 atoms, 18 k-points, bands at 65 k-points): 44 to 56 s each on 16 vCPUs (AMD EPYC), summing to 2.4 min.", "Together these used 4.0 vCPU-hours."]}}